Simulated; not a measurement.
{"formula": "Nb2Mo2C3", "space_group": "C2/m", "property": "orbital make-up of the electronic states", "method": {"name": "r²SCAN, with Löwdin's projections of the states", "program": "our DFT code", "known_error": "In our tests on 61 crystals, our DFT code and VASP agreed within 0.05 eV on a centre and 1 point on a share nine times in ten, but another choice of orbitals often changes a share by 10 to 60% of itself, and typically moves a centre by 0.1 eV, or by 0.3 for an early metal's d and 0.7 for a metal's p."}, "notes": ["Our DFT code projects the states on free atoms' orbitals, made orthogonal by Löwdin's method, and our own script averages over energy, so counts and shares are approximate.", "A shell's centre is the mean energy of the middle 80% of its filled states, over all its element's atoms, and its marks are the means around their 10% and 90% points. Its count includes its share of the bonds, so a formally empty shell has one too.", "Energies are from the Fermi level, and states are counted down to −17 eV. A shell may have gaps between its marks, so its centre is a mean and needn't be a level. Weight in a distant band can pull a mark far out, and the centre too.", "Densities of states are of both spins, and are converged to about 5%, except beside narrow peaks and in dips. Those at the Fermi level are averaged over about 0.1 eV, so beside a steep edge they take in its tail.", "The rest of the states lies in shells that aren't named, such as most elements' outer s, or in no orbital, as between the atoms. Most metals' empty p shells aren't projected on, so their neighbours' counts and shares take in part of that weight."], "values": {"filled_shells": {"Nb 4d": {"electrons_per_atom": 4.0, "centre_eV": -4.18, "lower_mark_eV": null, "upper_mark_eV": -1.0}, "Mo 4d": {"electrons_per_atom": 5.0, "centre_eV": -3.67, "lower_mark_eV": null, "upper_mark_eV": -0.7}, "C 2p": {"electrons_per_atom": 3.2, "centre_eV": -5.14, "lower_mark_eV": -6.8, "upper_mark_eV": -2.9}}, "states_at_the_fermi_level_per_eV_per_atom": 0.47, "mean_states_per_eV_per_atom_in_ranges_from_the_fermi_level": {"−1.5 to 0 eV": 0.38, "−0.3 to 0 eV": 0.4, "0 to 0.3 eV": 0.43, "0 to 1.5 eV": 0.56}, "shares_at_the_fermi_level_percent": {"Mo 4d": 51, "Nb 4d": 35, "C 2p": 10, "the rest": 4}, "states_at_the_fermi_level_per_eV_per_atom_of_its_element": {"Nb 4d": 0.58, "Mo 4d": 0.83, "C 2p": 0.11}}, "structure": {"cell": {"a": 10.404, "b": 3.116, "c": 5.381, "beta": 103.52}, "sites": [["Nb", "4i", 0.3779, 0, 0.132], ["Mo", "4i", 0.1418, 0, 0.3564], ["C", "2a", 0, 0, 0], ["C", "4i", 0.2484, 0, 0.753]], "relaxed_in": "r²SCAN", "starting_structure": "a calculated one from the Open Quantum Materials Database"}, "ground_state": {"method": "r²SCAN", "program": "our DFT code", "energy_above_hull_meV_per_atom": 40, "magnetic_order": "none"}, "notes_on_the_results": {"notes": ["Part of Nb 4d lies far down, among the s bands, which pull its lower mark down to −9.7 eV, so that isn't given as a value.", "Part of Mo 4d lies far down, among the s bands, which pull its lower mark down to −8.4 eV, so that isn't given as a value.", "Within 1.5 eV of the Fermi level the density of states, per eV and atom and averaged over about 0.1 eV, is highest (0.82) at the upper end of that range. Within 1.5 eV of the Fermi level it is lowest (0.30) at −0.40 eV."]}, "run_times": {"this_property": ["Our DFT code, r²SCAN single point with density of states (7 atoms, 1,008 k-points, 6,292-point k-mesh for the density of states): 32 s on 16 vCPUs (AMD EPYC)."]}}